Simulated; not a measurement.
{"material": "amorphous SiO₂/largely crystalline HfO₂ with an oxide layer of 50% Sr and 50% Ti", "family": "dipole layers between amorphous silica and largely crystalline hafnia", "design": {"dopant": "Sr", "codopant": "Ti", "share": 50}, "added_cations_1e14_per_cm2": {"Sr": 3.63, "Ti": 3.63}, "method": "Learned potentials made this structure. NEP89 quenched the two films, and PET-MAD relaxed them, and then, with every mass set to 25 u, melted the middle of the stack at 5000 K, held it at 3200 K for 4.5 ps, cooled it to 1400 K in 9 ps and then to 100 K, and relaxed it. r²SCAN at 500 eV (PAW, Γ point, dipole correction) then relaxed it for up to 12 steps, towards 0.12 eV/Å. Atoms tagged 0 stayed where the potentials put them, and those tagged 2 moved as one body. The undoped stacks' and crystalline oxides' values were calculated beforehand in the DFT code, with the same PAW files. A threshold shift is the vacuum step of a blank, which is the same stack with a layer of HfO₂, less this stack's.", "check_against_measurements": "This method missed its check: for six elements, differences between mean shifts were 0.32 V off, where 0.25 was allowed and predicting no change gives 0.44. That supports a large change's direction, and not its size. The other quantities are unchecked. Measured with Sr alone, in other stacks: the most negative of five caps of unknown dose (Kirsch et al., Applied Physics Letters, 2008), whose shifts were 0.25 to 0.6 V in size (Sivasubramani et al., VLSI Symposium 2007). Measured with Ti alone, in other stacks: about +0.25 V for 1 nm of its oxide (Maeng et al., Applied Physics Letters 96, 082905, 2010).", "limits": "There is no silicon channel, gate metal or fixed charge, and the layer was put at the interface by hand. The potentials have no explicit long-range electrostatics. PET-MAD's energies favour large dipoles more than r²SCAN's do, so it probably exaggerates differences between layers. The slab's free faces can set its gap. The melt's height is fixed by an assumed volume for each oxide, which the added thickness mostly repeats.", "note": "This is one small glass. Its step scatters from glass to glass by 0.6 to 1.2 V, depending on the layer, so only the mean of many is a prediction. A state's shares are as the DFT code divides it among the atoms, and another division would give other shares.", "zero_of_the_shifts": "The blank only adds HfO₂ to HfO₂, which should shift nothing, yet its vacuum step lies 0.26 ± 0.05 V from that of the stack with no layer, for an unknown cause. So the zero of these shifts is unsure by about that much, and those from the blank were mostly more negative than the measured ones.", "threshold_shift_of_all_cells_V": {"mean": -0.597, "standard_error": 0.075, "cells": 128, "mean_from_the_stack_with_no_layer": -0.332}, "r2SCAN": {"vacuum_step_hafnia_less_silica_eV": -1.127, "slab_gap_eV": 3.163, "highest_filled_state_shares": {"O": 0.95, "Si": 0.01, "Hf": 0.02, "Ti": 0.01, "Sr": 0.01}, "lowest_empty_state_shares": {"O": 0.2, "Si": 0.01, "Hf": 0.05, "Ti": 0.75, "Sr": 0.0}, "threshold_shift_V": 0.353, "largest_force_left_eV_per_angstrom": 0.069, "dopants": {"Sr": {"effective_coordination_number": 5.04, "oxygen_bond_angstrom": 2.565, "share_of_its_oxygens_on_Si": 0.75, "share_of_its_oxygens_on_Hf": 0.35}, "Ti": {"effective_coordination_number": 4.36, "oxygen_bond_angstrom": 1.89, "share_of_its_oxygens_on_Si": 0.29, "share_of_its_oxygens_on_Hf": 0.71}}, "Si_O_Si_bridges": 40, "oxygens_on_one_Si": 17, "O_O_bonds": 0}, "structure_from_the_learned_potentials": {"cell_angstrom": [10.5, 10.5, 29.0], "elements": "O O O O O O Si O O O O Si O Si O O O O O O Si Si O O O Si O O Si Si O O Si O O O Si Si O O O Si O Si O Si O O O O O Si Si Si O O Si Si O Si O Si O Si O O O Si O O O Si O O O Hf O O O Hf Hf Hf O O O Hf Hf O O O O O O O O O O O Hf O O Hf O Hf O Hf O O Hf Hf O O Hf O O Hf Hf Hf O O O O O Hf Hf Hf O O O O O O Hf O O O Hf Hf O O Hf Hf O O Ti Ti O O O O O O Ti O Ti O Sr O Sr O O Sr Sr O", "tags": "10001101011011010100010001101011110100110100101110011000110110110010001012112222121121221212222111111221211221212112211222212111121221121112221211111111111111111111", "positions_angstrom": [[9.415, 1.435, 14.376], [0.661, 9.747, 8.128], [6.392, 0.08, 5.863], [7.056, 6.276, 7.753], [3.753, 9.659, 14.05], [6.436, 4.974, 9.699], [3.548, 4.322, 8.374], [0.1, 9.357, 15.606], [1.014, 5.761, 5.505], [1.339, 9.537, 10.54], [7.438, 2.608, 16.113], [2.032, 4.522, 5.804], [4.84, 6.426, 11.268], [6.281, 8.971, 9.81], [0.21, 8.219, 6.01], [8.555, 1.868, 9.373], [8.786, 9.761, 6.852], [2.621, 7.95, 8.909], [6.623, 9.384, 8.277], [3.448, 2.837, 9.022], [7.683, 5.137, 8.684], [6.353, 6.173, 10.858], [4.848, 4.446, 7.405], [6.923, 8.059, 5.927], [3.56, 4.6, 5.152], [10.462, 5.868, 9.443], [3.575, 5.625, 9.342], [0.083, 6.417, 7.916], [2.0, 9.417, 9.039], [8.781, 2.547, 7.877], [7.112, 5.32, 12.052], [0.733, 8.424, 12.855], [9.216, 9.209, 16.356], [2.642, 7.346, 11.385], [0.452, 0.403, 5.749], [4.073, 9.407, 16.66], [10.4, 6.648, 6.306], [6.131, 1.59, 6.43], [0.543, 4.502, 10.002], [0.191, 7.072, 10.585], [1.228, 3.154, 5.355], [1.207, 8.107, 11.373], [7.602, 1.926, 6.989], [0.953, 1.858, 6.316], [6.746, 10.431, 10.492], [5.069, 4.354, 5.798], [8.824, 5.694, 9.703], [7.05, 7.636, 10.463], [5.212, 3.747, 13.051], [2.431, 1.623, 6.925], [10.278, 2.245, 7.37], [3.96, 8.586, 15.258], [7.576, 1.335, 10.649], [3.51, 1.493, 8.118], [5.62, 2.829, 5.478], [5.017, 1.381, 7.584], [8.168, 1.614, 13.345], [6.621, 3.713, 12.354], [8.871, 6.285, 5.82], [3.696, 7.137, 10.11], [0.306, 3.205, 12.674], [7.275, 6.494, 6.161], [7.986, 3.283, 13.163], [5.982, 2.45, 16.811], [2.263, 4.556, 7.416], [8.531, 4.134, 7.745], [4.745, 8.496, 9.895], [10.399, 9.663, 6.682], [6.222, 5.468, 5.406], [3.064, 0.186, 8.927], [4.634, 2.239, 15.992], [7.186, 9.444, 6.742], [6.547, 8.696, 17.824], [4.061, 10.199, 23.836], [4.295, 9.076, 19.685], [9.168, 7.845, 19.671], [9.298, 2.553, 21.834], [7.558, 7.759, 23.79], [7.563, 10.202, 23.838], [5.809, 3.8, 23.418], [5.748, 2.618, 19.725], [7.56, 1.142, 22.313], [0.269, 2.717, 15.971], [7.51, 1.299, 20.148], [4.059, 2.506, 23.785], [2.518, 2.767, 16.307], [4.064, 6.387, 22.312], [9.311, 0.023, 22.024], [2.555, 7.802, 15.062], [4.058, 4.95, 23.844], [1.944, 9.348, 18.729], [2.304, 2.546, 21.833], [0.564, 4.946, 23.848], [9.306, 7.8, 21.833], [5.813, 0.024, 22.021], [0.495, 4.077, 20.154], [9.318, 6.448, 18.24], [5.591, 6.363, 18.157], [2.196, 2.66, 19.685], [7.567, 6.535, 20.057], [5.218, 7.516, 15.184], [5.813, 9.052, 23.41], [5.806, 2.55, 21.83], [1.603, 9.632, 14.302], [7.559, 4.951, 23.848], [9.327, 2.7, 19.746], [7.474, 3.806, 19.901], [0.554, 2.504, 23.789], [9.308, 3.801, 23.423], [5.85, 7.825, 19.65], [5.812, 5.271, 22.028], [4.052, 1.362, 20.146], [7.56, 6.39, 22.318], [4.15, 6.601, 20.222], [2.069, 0.969, 15.335], [2.314, 9.049, 23.411], [0.564, 6.384, 22.316], [7.669, 10.457, 18.483], [9.337, 9.109, 18.055], [2.32, 7.796, 21.826], [7.553, 2.508, 23.791], [4.068, 7.757, 23.784], [9.312, 5.274, 22.036], [2.503, 7.779, 19.745], [4.06, 1.138, 22.311], [0.502, 5.276, 18.611], [9.343, 4.001, 18.104], [7.589, 9.123, 20.032], [9.144, 1.427, 18.171], [0.569, 7.755, 23.783], [5.977, 1.222, 18.008], [2.312, 5.268, 22.026], [9.311, 9.053, 23.416], [0.55, 1.509, 20.192], [1.372, 0.756, 12.934], [0.562, 10.196, 23.842], [7.634, 5.146, 18.329], [3.561, 10.343, 18.29], [4.005, 3.882, 19.512], [2.309, 0.02, 22.022], [0.56, 1.136, 22.315], [2.31, 3.8, 23.418], [1.735, 3.818, 17.962], [5.813, 7.799, 21.826], [9.147, 1.912, 16.312], [6.645, 7.371, 16.393], [6.766, 0.978, 13.616], [8.32, 0.09, 16.374], [8.222, 8.079, 15.774], [2.365, 6.316, 18.331], [2.365, 3.384, 14.375], [2.626, 1.563, 18.019], [0.865, 2.19, 14.023], [7.283, 5.719, 16.421], [3.997, 5.246, 18.176], [8.727, 1.154, 11.806], [4.429, 1.433, 13.676], [3.702, 4.691, 16.539], [0.598, 1.806, 10.8], [0.553, 6.922, 20.116], [6.634, 2.603, 11.075], [9.657, 5.147, 12.199], [3.742, 5.505, 14.001], [5.954, 3.715, 17.876]]}, "structure_after_r2SCAN": {"cell_angstrom": [10.5, 10.5, 29.0], "elements": "O O O O O O Si O O O O Si O Si O O O O O O Si Si O O O Si O O Si Si O O Si O O O Si Si O O O Si O Si O Si O O O O O Si Si Si O O Si Si O Si O Si O Si O O O Si O O O Si O O O Hf O O O Hf Hf Hf O O O Hf Hf O O O O O O O O O O O Hf O O Hf O Hf O Hf O O Hf Hf O O Hf O O Hf Hf Hf O O O O O Hf Hf Hf O O O O O O Hf O O O Hf Hf O O Hf Hf O O Ti Ti O O O O O O Ti O Ti O Sr O Sr O O Sr Sr O", "tags": "10001101011011010100010001101011110100110100101110011000110110110010001012112222121121221212222111111221211221212112211222212111121221121112221211111111111111111111", "positions_angstrom": [[9.667, 1.358, 14.282], [0.661, 9.747, 8.128], [6.392, 0.08, 5.863], [7.056, 6.276, 7.753], [4.073, 9.529, 13.908], [6.447, 4.945, 9.699], [3.548, 4.322, 8.374], [0.465, 9.281, 15.565], [1.014, 5.761, 5.505], [1.366, 9.499, 10.523], [7.801, 2.471, 16.053], [2.032, 4.522, 5.804], [4.899, 6.398, 11.274], [6.327, 8.956, 9.819], [0.21, 8.219, 6.01], [8.6, 1.847, 9.354], [8.786, 9.761, 6.852], [2.679, 7.952, 8.881], [6.623, 9.384, 8.277], [3.448, 2.837, 9.022], [7.683, 5.137, 8.684], [6.414, 6.146, 10.858], [4.848, 4.446, 7.405], [6.923, 8.059, 5.927], [3.56, 4.6, 5.152], [10.455, 5.858, 9.447], [3.602, 5.616, 9.346], [0.083, 6.417, 7.916], [2.014, 9.4, 9.021], [8.781, 2.547, 7.877], [7.225, 5.291, 12.025], [0.879, 8.398, 12.866], [9.574, 9.051, 16.27], [2.683, 7.312, 11.352], [0.452, 0.403, 5.749], [4.487, 9.343, 16.535], [10.4, 6.648, 6.306], [6.131, 1.59, 6.43], [0.539, 4.484, 9.989], [0.212, 7.05, 10.596], [1.228, 3.154, 5.355], [1.255, 8.077, 11.356], [7.602, 1.926, 6.989], [0.953, 1.858, 6.316], [6.835, 10.402, 10.505], [5.069, 4.354, 5.798], [8.825, 5.696, 9.698], [7.089, 7.614, 10.443], [5.404, 3.693, 13.086], [2.431, 1.623, 6.925], [10.278, 2.245, 7.37], [4.316, 8.5, 15.152], [7.679, 1.296, 10.646], [3.51, 1.493, 8.118], [5.62, 2.829, 5.478], [5.017, 1.381, 7.584], [8.379, 1.575, 13.314], [6.79, 3.682, 12.349], [8.871, 6.285, 5.82], [3.753, 7.129, 10.107], [0.52, 3.214, 12.689], [7.275, 6.494, 6.161], [8.179, 3.25, 13.124], [6.338, 2.282, 16.723], [2.263, 4.556, 7.416], [8.531, 4.134, 7.745], [4.783, 8.505, 9.936], [10.399, 9.663, 6.682], [6.222, 5.468, 5.406], [3.064, 0.186, 8.927], [4.986, 2.084, 15.904], [7.186, 9.444, 6.742], [6.934, 8.494, 17.734], [4.458, 9.963, 23.743], [4.699, 8.853, 19.589], [9.562, 7.64, 19.57], [9.695, 2.317, 21.742], [7.955, 7.523, 23.698], [7.96, 9.966, 23.746], [6.206, 3.564, 23.326], [6.138, 2.415, 19.639], [7.957, 0.906, 22.22], [0.599, 2.533, 15.92], [7.89, 1.084, 20.063], [4.456, 2.27, 23.693], [2.895, 2.597, 16.236], [4.461, 6.151, 22.22], [9.708, -0.213, 21.932], [2.889, 7.73, 15.04], [4.455, 4.714, 23.751], [2.358, 9.129, 18.621], [2.701, 2.31, 21.74], [0.961, 4.71, 23.755], [9.703, 7.564, 21.74], [6.21, -0.212, 21.928], [0.887, 3.868, 20.068], [9.711, 6.256, 18.138], [5.967, 6.184, 18.055], [2.574, 2.448, 19.594], [7.964, 6.32, 19.95], [5.562, 7.409, 15.081], [6.21, 8.816, 23.318], [6.204, 2.314, 21.737], [1.93, 9.564, 14.226], [7.956, 4.715, 23.755], [9.716, 2.489, 19.653], [7.855, 3.599, 19.799], [0.951, 2.268, 23.696], [9.705, 3.565, 23.33], [6.249, 7.61, 19.564], [6.209, 5.035, 21.936], [4.448, 1.125, 20.046], [7.958, 6.154, 22.225], [4.551, 6.376, 20.13], [2.424, 0.848, 15.221], [2.711, 8.813, 23.318], [0.962, 6.148, 22.223], [8.036, 10.261, 18.401], [9.7, 8.917, 17.956], [2.717, 7.56, 21.733], [7.95, 2.272, 23.698], [4.465, 7.521, 23.691], [9.709, 5.038, 21.943], [2.906, 7.567, 19.649], [4.457, 0.902, 22.218], [0.896, 5.076, 18.53], [9.728, 3.804, 18.029], [7.985, 8.912, 19.947], [9.515, 1.22, 18.093], [0.966, 7.519, 23.69], [6.352, 1.048, 17.91], [2.709, 5.032, 21.933], [9.708, 8.817, 23.323], [0.938, 1.285, 20.096], [1.628, 0.727, 12.849], [0.959, 9.96, 23.749], [8.03, 4.946, 18.224], [3.965, 10.158, 18.229], [4.384, 3.66, 19.454], [2.706, -0.216, 21.929], [0.957, 0.9, 22.223], [2.707, 3.564, 23.326], [2.108, 3.611, 17.883], [6.21, 7.563, 21.733], [9.493, 1.727, 16.237], [7.013, 7.221, 16.28], [6.994, 0.925, 13.608], [8.644, -0.091, 16.291], [8.612, 7.909, 15.649], [2.767, 6.101, 18.259], [2.655, 3.29, 14.346], [3.0, 1.355, 17.931], [1.14, 2.129, 13.959], [7.656, 5.565, 16.326], [4.415, 5.039, 18.12], [8.88, 1.136, 11.754], [4.666, 1.341, 13.554], [4.078, 4.521, 16.48], [0.704, 1.878, 10.751], [0.947, 6.709, 20.023], [6.749, 2.566, 11.089], [9.79, 5.162, 12.305], [3.975, 5.434, 14.007], [6.302, 3.541, 17.799]]}, "run_times": ["melt and quench of 2 cells with the learned potential PET-MAD, 64 runs (164 atoms): 2,207 to 5,026 s each on 4 vCPUs (AMD EPYC, Intel Xeon).", "r²SCAN relaxation, 128 runs (164 atoms): 118 to 1,129 s each on 16 vCPUs (AMD EPYC, Intel Xeon).", "HSE06 single point, 4 runs (164 atoms): 443 to 894 s each on 16 vCPUs (AMD EPYC, Intel Xeon)."]}